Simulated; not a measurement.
{"formula": "ZrSi", "space_group": "Pnma", "property": "dilute substitutional solute", "of": {"solute": "Sb"}, "method": {"name": "r²SCAN supercell, relaxed in a fixed cell and corrected for its strain", "program": "dft", "known_error": "In pure non-magnetic metals, plain r²SCAN missed 22 measured heats of solution by 0.13 eV on average and up to 0.5, 32 changes of volume by 0.6 Å³ and up to 3.8, with transition metals' the worst, and 18 bindings with a vacancy by 0.07 eV and up to 0.2, and all three heats at saturation were 0.3 to 0.7 eV too high; no compound was checked."}, "notes": ["One atom of Sb took the place of one of Si or Zr in a supercell of 48 atoms that repeats every 9.6 Å, and the atoms were relaxed in the fixed cell. Each of two unlike sites was calculated."], "values": {"replaces": "Si", "heat_of_solution_from_its_element_eV": 0.32, "chemical_potential_of_the_replaced_atom_for_that_heat_from_its_element_eV": -1.24, "heat_of_solution_at_saturation_eV": 1.23, "change_of_volume_Å3_per_solute_atom": 10.3}, "structure": {"cell": {"a": 7.006, "b": 3.794, "c": 5.317}, "sites": [["Zr", "4c", 0.1755, 0.25, 0.125], ["Si", "4c", 0.0428, 0.25, 0.637]], "relaxed_in": "r²SCAN", "starting_structure": "a calculated one from the Materials Project"}, "ground_state": {"method": "r²SCAN", "program": "dft", "energy_above_hull_meV_per_atom": 0, "magnetic_order": "none"}, "notes_on_the_results": {"notes": ["Its heat of solution on Si is 0.32 eV, counted from rhombohedral Sb (space group R-3m). That is for the growth of the host that favours the solute most, with a chemical potential, counted from the element at 0 K, of −1.24 eV for Si, in equilibrium with solid Zr₅Si₄ from the Materials Project. The heat would be 2.78 eV on Zr, in the growth that favours each. So those differences needn't be site preferences. The Sb prefers the site of Si to that of Zr by 3.68 eV where the host is grown poorest in Si, and the site of Si to that of Zr by 1.23 eV where it is poorest in Zr. At saturation the heat on Si is 1.23 eV, with chemical potentials, counted from the elements at 0 K, of −0.28 eV for Sb and −0.62 eV for Si, in equilibrium with solid ZrSb from the Materials Project. The higher the heat at saturation, the less dissolves.", "With the Sb on Si, relaxing moves the nearest atoms: 2 Si by 0.13 Å outwards; 7 Zr by up to 0.13 Å outwards. The Sb ends 0.09 Å off the site, and as nearest neighbours has 2 Si at 2.65 Å and 7 Zr at 2.80 to 3.00 Å. By the cell's stress and the host's bulk modulus, each atom of Sb would swell the crystal by 10.3 Å³, or 59% of a mean atom's volume. For the fixed cell's strain, 0.04 eV has been taken off its energy there. This state has no moments, and no run started with one on the solute.", "On Zr the Sb would change the volume by +7.6 Å³, and has 7 Si at 2.57 to 3.19 Å and 2 Zr at 3.08 Å.", "No site between the atoms was calculated. Each cell was relaxed again after the Sb had been pushed 0.3 Å off its place, so that no symmetry could hold it. That gained no more than 0.02 eV. A lower form may still have been missed. Zero-point motion and the entropy of vibrations are left out."]}, "run_times": {"this_property": ["Choice of a supercell: 2 s on 16 vCPUs (AMD EPYC).", "r²SCAN single point, 3 runs (8 atoms, 1,080 k-points): 52 to 62 s each on 4 vCPUs, summing to 2.8 min.", "r²SCAN relaxation in a fixed cell, 6 runs (48 atoms, 24 k-points): from 34 s (4 steps) to 42 s (5 steps) on 16 vCPUs (AMD EPYC), summing to 3.9 min.", "r²SCAN single point, 4 runs (48 atoms): from 50 s (24 k-points, spin-polarised) to 2.4 min (180 k-points) on 16 vCPUs (AMD EPYC), summing to 6.5 min.", "Together these used 3.0 vCPU-hours.", "Its runs, timed or not, include those on the perfect crystal, but not any shared ones behind its elements' energies and its competing phases."]}}